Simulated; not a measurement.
{"formula": "Y3CuSnS7", "space_group": "P6_3", "property": "Pockels effect", "method": {"name": "r²SCAN perturbation theory for χ⁽²⁾, the Raman tensors, the Born charges and the vibrations at Γ, in a clamped cell at 0 K and at low optical frequency", "program": "The DFT code, with our own scripts for combining those by Veithen, Gonze and Ghosez's formula", "known_error": "In our tests on ten bulk crystals with gaps over 1.5 eV in r²SCAN, a main entry was typically 16% from the measured one and 0.6 to 1.3 times it, but three or four times off against films of AlN and GaN, and other entries were rougher."}, "notes": ["r is in Voigt's notation, with x along a and z along c. Symmetry gives the entries that aren't listed, and all change sign in the inverted crystal.", "Each largest value is over all polarisations of the light and directions of the field. The field's sense, which isn't given, is the one that makes r positive, and its parts' signs follow that.", "A field E changes the refractive index n by −n³rE/2.", "Copper's filled 3d levels lie too high in r²SCAN, which often makes the gap far too narrow, so the electrons' response may be several times too large.", "Where a cation has a lone pair, as Pb, Bi and Sn can, r²SCAN can greatly overstate the polar distortion, as it did in PbTiO₃ and Sn₂P₂S₆.", "The values leave out spin–orbit coupling.", "The remaining notes are on the crystal's structure and ground state.", "r²SCAN puts Cu's and Ag's filled d levels too high, so such a compound's gap is typically 0.6 to 1.1 eV too narrow, and can close."], "structure": {"cell": {"a": 9.736, "c": 6.259}, "sites": [["Y", "6c", 0.1526, 0.3602, 0], ["Cu", "2a", 0, 0, 0.3847], ["Sn", "2b", "1/3", "2/3", 0.5648], ["S", "2b", "1/3", "2/3", 0.184], ["S", "6c", 0.0831, 0.5612, 0.7449], ["S", "6c", 0.1161, 0.2607, 0.4173]], "relaxed_in": "r²SCAN", "starting_structure": "a calculated one from the Materials Project"}, "values": {"largest_r_pm_per_V": 1.11, "largest_n3r_pm_per_V": 20.7, "largest_n3r_over_the_permittivity_along_the_field_pm_per_V": 1.4, "of_the_largest_r": {"light_polarised": "along c", "field": "along c", "electrons_part_pm_per_V": 0.41, "ions_part_pm_per_V": 0.7, "clamped_permittivity_along_the_field": 14.7, "vibrations_that_give_most": [{"frequency_cm-1": 206, "part_pm_per_V": -0.72, "kinetic_energy": "78% on S and 13% on Sn"}, {"frequency_cm-1": 348, "part_pm_per_V": 0.41, "kinetic_energy": "99% on S"}, {"frequency_cm-1": 127, "part_pm_per_V": 0.38, "kinetic_energy": "42% on Sn, 28% on S and 28% on Y"}]}, "r_pm_per_V": {"r33": -1.11, "r51": 0.69, "r13": 0.29, "r41": 0.06}, "electrons_parts_pm_per_V": {"r33": -0.41, "r51": -0.24, "r13": -0.24, "r41": 0.0}, "ions_parts_pm_per_V": {"r33": -0.7, "r51": 0.93, "r13": 0.53, "r41": 0.06}, "refractive_indices_for_light_polarised": {"across c": 2.664, "along c": 2.648}}, "ground_state": {"method": "r²SCAN", "program": "dft", "energy_above_hull_meV_per_atom": 15, "magnetic_order": "none"}, "notes_on_the_results": {"notes": ["The electrons' response keeps r²SCAN's own gap, which is about 2.0 eV on its k-mesh, though a mesh can miss the band edges. The cell is clamped, as above its acoustic resonances, so the part that a piezoelectric strain adds is left out.", "The product n³r is largest for about the same light and field as r.", "The ratio of n³r to the clamped permittivity along the field is largest for about the same light and field as r."]}, "run_times": {"this_property": ["r²SCAN DFPT Raman tensors and χ⁽²⁾ with their ground state (24 atoms, 36 k-points, further k-points of its own for the field's response): 3.9 min on 16 vCPUs (AMD EPYC).", "r²SCAN DFPT Γ-point phonons, permittivity and Born charges with their ground state (24 atoms, 45 k-points, further k-points of its own for the field's response): 2.2 min on 16 vCPUs (AMD EPYC).", "Together these used 97 vCPU-minutes."]}}